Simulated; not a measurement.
{"formula": "Na2Ga2GeSe6", "space_group": "Fdd2", "property": "surface energy and band edges", "of": {"face": "(1 1 1)", "terminations": ["Se, with Na at 0.16 Å beneath it as cut", "Se, with Na at 0.09 Å beneath it as cut"]}, "method": {"name": "r²SCAN+rVV10 on a slab", "program": "dft"}, "notes": ["The cut breaks 8.6 Na–Se (2.93 to 3.72 Å) and 2.1 Ga–Se (2.38 to 2.43 Å) bonds per nm², for the two new faces together.", "The slab's two sides differ, so its energy and stress are their means, and any pair of numbers is in the order of the terminations.", "The slab is bare and stoichiometric. A learned potential (PET-OMat) chose its cut.", "The remaining notes are on the crystal's structure and ground state.", "The gap in r²SCAN+rVV10 is typically 20 to 30% too narrow, by our tests."], "caution": "Some of these results are doubtful; see the notes after them.", "structure": {"cell": {"a": 13.199, "b": 23.62, "c": 7.531}, "sites": [["Na", "16b", 0.084, 0.2042, 0], ["Ga", "16b", 0.1112, 0.1164, 0.538], ["Ge", "8a", 0, 0, 0.2481], ["Se", "16b", 0.0459, 0.4223, 0.5705], ["Se", "16b", 0.0621, 0.3594, 0.0773], ["Se", "16b", 0.1078, 0.2716, 0.6759]], "relaxed_in": "r²SCAN+rVV10", "starting_structure": "a calculated one from the Materials Cloud three-dimensional crystals database, as copied in the data set Massive Atomic Diversity", "slab": {"atoms": 66, "thickness_A": 18.9, "surface_cell": {"a": 7.6, "b": 12.4, "gamma": 81.3}}}, "values": {"mean_surface_energy_J_per_m2": null, "ionisation_energy_eV": null, "electron_affinity_eV": null}, "ground_state": {"method": "r²SCAN+rVV10", "program": "dft", "energy_above_hull_meV_per_atom": 0, "magnetic_order": "none"}, "notes_on_the_results": {"notes": ["As cut, the slab has an electric field inside, from a polar cut or from charge that passes between its sides, and it wasn't relaxed. Another termination of this face needn't have one. Such a field tilts a slab's levels, and makes its energy depend on its thickness. So its figures are unreliable, and none is given as a value."], "on_the_method": {"known_error": "None applies, since it gives no value."}}, "run_times": {"this_property": ["The learned potential PET-OMat, first guess at the structure, which DFT may not use (22 atoms): 8 s on 4 vCPUs (AMD EPYC).", "The learned potential PET-OMat, screening and relaxations of candidate slabs, 6 runs: from 69 s (at most 128 atoms, 1 face) to 7.4 min (at most 128 atoms, 13 faces) on 16 vCPUs, summing to 17 min.", "r²SCAN+rVV10 single point, 37 runs: from 20 s (22 atoms, 24 k-points) to 17 min (132 atoms, 20 k-points, cell with vacuum) on 16 vCPUs, summing to 2.4 h.", "r²SCAN+rVV10 single point, 4 runs (22 atoms): from 45 s (24 k-points) to 91 s (30 k-points) on 4 vCPUs (Intel Xeon), summing to 4.4 min.", "r²SCAN+rVV10 relaxation in a fixed cell, 8 runs (6 k-points, cell with vacuum): from 81 s (44 atoms, 8 steps) to 5.4 min (88 atoms, 8 steps) on 16 vCPUs (Intel Xeon), summing to 25 min.", "r²SCAN+rVV10 single point with band energies, 3 runs (6 k-points, bands at 17 k-points, cell with vacuum): from 2.9 min (66 atoms) to 7.9 min (88 atoms) on 16 vCPUs (Intel Xeon), summing to 16 min.", "r²SCAN+rVV10 single point with band energies, 2 runs (22 atoms, bands at 1 k-point): 35 s (12 k-points) and 38 s (15 k-points) on 4 vCPUs (Intel Xeon).", "HSE06 single point with band energies (22 atoms, 15 k-points, bands at 1 k-point): 60 s on 16 vCPUs (Intel Xeon).", "HSE06 single point (44 atoms, 2 k-points, cell with vacuum): 97 s on 16 vCPUs (Intel Xeon).", "Together these used 55 vCPU-hours.", "These runs were for 10 cuts of its faces together."]}}